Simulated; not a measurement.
{"subject": "A step of wet etching: the Si–Ge bond of Si(GeH₃)(OH)₂–GeH₃, attacked in water by two HF, with 3 further water molecules", "context": "The cluster is a free molecule that stands for one site of SiGe, with no lattice to hold it. The etchant is met in concentrated HF. Clusters and etchants are crossed systematically, so this needn't be a workable etch, and one step's rate isn't a film's etch rate.", "cluster_smiles": "O[Si:1](O)([GeH3])[GeH3:2]", "etchant_smiles": "[FH:3].F", "numbered_atoms": "1 is the centre, 2 leaves it, and 3 or an atom like it attacks. Protons on N, O, S and halogens are free to move, so the names are of the starting forms.", "total_charge": 0, "method": {"search": "A learned potential (OrbMol-v2), with a correction for the solvent that we fitted to DFT, searched at random for the complexes, intermediates and saddles, with protons passing directly or by way of the other molecules. It kept only paths on which the named etchant breaks the named bond, though a water may bind the centre too, and which leave the cluster's other bonds whole. So an attack by another of the molecules, on another bond or on a capping group may be faster. Most of that search ran on a quicker network that we taught to copy the potential, which then refined the lowest. All structures are closed shells, so no path by way of radicals, or of the solid's own electrons and holes, was searched.", "structures_and_vibrations": "B3LYP-D4 in PySCF, in a C-PCM continuum of water with SMD's radii (but at least 2 Å for metals), then converged the lowest candidates, followed each saddle downhill to both its ends by relaxations in short steps, and gave the vibrations, by differences of its forces. Its basis is def2-SVP on H to F, and def2-TZVP on heavier atoms without the main groups' f functions, with diffuse functions on N, chalcogens and halogens. Every structure, vibration and energy here is from DFT or beyond. ", "energies": "Final energies are single points by PySCF, in the def2-TZVPD basis with density fitting, in SMD's continuum of water at 25 °C, with SMD18's radii for Br and I and at least 2 Å for each metal. Elements past Kr have def2's scalar-relativistic core potentials, and there is no other relativity, no spin–orbit coupling and no counterpoise correction. The second continuum is C-PCM, with 1.2 times the van der Waals radii (1.32 Å for H, and at least 2.4 Å for metals) and no surface tensions. The values in a vacuum are on the same structures. There most ions with two or more negative charges don't bind their last electrons, which only the basis holds in. CCSD(T) is a composite estimate of its basis limit in a vacuum, with ωB97M-V's solvation energy added: Hartree–Fock in quadruple zeta, MP2's correlation extrapolated from triple and quadruple zeta (both by PySCF), and Psi4's DLPNO-CCSD(T) less its local MP2 in triple zeta, with its normal cut-offs, but for a tight one on pairs and looser ones on triples. The bases are jun-cc-pV(n+d)Z for H, B to F and Al to Cl, cc-pwCVnZ for the d block, and aug-cc-pwCVnZ less its highest diffuse shell for the heavier p block, with core potentials from Cu on. The d block's outer cores and the heavier p block's d shells are correlated, and other cores are frozen. On 14 small reactions of ours, the local approximation was 0.014 eV (0.6% of their mean size) from canonical CCSD(T) on average, and at most 0.04 eV (3%), and bound every complex a little too weakly.", "charges_and_bond_orders": "Charges, Wiberg's bond orders (both in intrinsic atomic orbitals) and frontier levels are ωB97M-V's in SMD. Atoms are numbered by their lines in that point's own structure, and angles are in degrees.", "free_energies": "A free energy adds to each method's energy the zero-point and thermal terms of a rigid rotor and harmonic oscillator, with Grimme's free-rotor entropy for soft modes, at 1 mol/L. Each state is the lowest arrangement that was found for it, with no symmetry number or entropy of conformers, so values are for one bond. Changes of conformer and of hydrogen bonds, the moves of protons away from an intermediate's centre or within the reactants' and products' complexes, and a metal's uptake of water are all taken to be fast.", "barriers_and_rates": "The barrier is the largest rise in free energy along the path, from the separate reactants, their complex, or any intermediate that is reached before that rise's top. B3LYP-D4, with estimated thermal terms, judges which minima off the path are so reached. But where such a minimum seemed deep enough to raise the barrier, and its way in lay within about 30 kJ/mol of that top, ωB97M-V at 25 °C settles it for all methods. Every method's barrier is along the path that is lowest by ωB97M-V, which needn't be its own lowest. Rates are Eyring's, with no tunnelling or recrossing. The continuum is that of pure water at 25 °C at every temperature, which is a rough stand-in for a hot or concentrated bath, and its own entropy is counted in the energy. Bringing molecules together costs a gas's entropy here, so a barrier from the separate reactants probably grows too fast with temperature, by roughly 15 kJ/mol in 100 K, and these rates give no reliable activation energy."}, "known_errors": "These calculations missed their check against measurements, in every method. On 31 measured rates of molecules in water, ωB97M-V's barriers are 13 kJ/mol (17%) off on average, which is over a hundredfold in rate. It orders 49 of 53 clearly different pairs of molecules' rates rightly, but its differences are about as far off as the measured ones are large. Against 19 etch rates of Si, Ge and their compounds, each taken as one site's barrier, it's 27 kJ/mol (30%) off, and orders only 16 of 21 clear pairs rightly, so it doesn't predict selectivities. Its 22 activation energies are 30 kJ/mol (51%) too low on average. No molecule tested an oxidation, fluoride's attack on Si, or any bond of Si or Ge but Si–O, and nothing tested HfO₂, ZrO₂, a low-k film or any III–V compound but AlN. For bonds of Ge, ωB97M-V rightly makes SiGe slower than Si in TMAH, but with a barrier 40 kJ/mol (46%) too high. That of Ge in H₂O₂ is 57 (83%) too high, which wrongly makes it slower than Si there, though it really etches far faster. In our own tests, three new searches in place of the one, with an earlier and less thorough way of following them up, moved 102 barriers by 4 kJ/mol (6%) on average, 13 of them by over 10, and by at most 26. Converging and vibrating the structures again in a triple-zeta basis on every atom moved 21 smaller cases' barriers by 1.2 kJ/mol (1.4%) on average, and by at most 4. The forces leave out the grid's response. Adding it, on a finer grid, moved 34 structures' free energies by 0.3 kJ/mol on average (0.4% of a typical barrier), and by at most 3.", "separate_reactants": {"about": "The zero of every level is the cluster alone at 1 mol/L, and the etchant together with its waters at 1 mol/L, each in the continuum. That leaves out the coming together of HF and HF from a dilute bath, whose free energy is +4 kJ/mol by ωB97M-V at 1 mol/L, from three waters round each.", "cluster": {"centre": "Si2", "centre's_charge": 1.14, "centre's_neighbours": [{"atoms": "Si2–Ge5", "group": "GeH₃, which leaves", "length_ang": 2.399, "bond_order": 0.91, "charge": 0.15}, {"atoms": "Si2–O1", "group": "OH", "length_ang": 1.664, "bond_order": 0.75, "charge": -0.91, "hydrogen_bonds_accepted": 0, "angle_from_the_leaving_atom": 110}, {"atoms": "Si2–O3", "group": "OH", "length_ang": 1.664, "bond_order": 0.75, "charge": -0.91, "hydrogen_bonds_accepted": 0, "angle_from_the_leaving_atom": 110}, {"atoms": "Si2–Ge4", "group": "GeH₃", "length_ang": 2.386, "bond_order": 0.94, "charge": 0.19, "angle_from_the_leaving_atom": 115}], "highest_filled_eV": -9.09, "lowest_empty_eV": 0.843}, "etchant_with_its_waters": {"molecules": "2 HF + 3 H₂O", "highest_filled_eV": -11.835}}, "mechanism": "associative: the centre takes a new group, and the bond breaks afterwards", "lowest_path_found": [{"point": "the reactants' complex", "molecules": "Ge₂SiH₈O₂ + HF₂⁻ + H₃O⁺ + 2 H₂O", "free_energy_at_25_C_kJ_per_mol": {"ωB97M-V": 27.7, "PBE0-D3(BJ)": 19.8, "r²SCAN-D4": 18.6, "LC-ωPBE-D3(BJ)": 24.8}, "energy_without_thermal_terms_by_ωB97M-V_kJ_per_mol": -34.5, "centre": "Si2", "centre's_charge": 1.11, "centre's_neighbours": [{"atoms": "Si2–Ge5", "group": "GeH₃, which leaves", "length_ang": 2.39, "bond_order": 0.94, "charge": 0.19}, {"atoms": "Si2–O1", "group": "OH", "length_ang": 1.66, "bond_order": 0.75, "charge": -0.89, "hydrogen_bonds_accepted": 1, "angle_from_the_leaving_atom": 106}, {"atoms": "Si2–O3", "group": "OH", "length_ang": 1.675, "bond_order": 0.73, "charge": -0.86, "hydrogen_bonds_accepted": 1, "angle_from_the_leaving_atom": 105}, {"atoms": "Si2–Ge4", "group": "GeH₃", "length_ang": 2.397, "bond_order": 0.92, "charge": 0.17, "angle_from_the_leaving_atom": 116}]}, {"point": "saddle 1", "what": "Between the two ends of its descents, Si2–F6 forms.", "unstable_mode_per_cm": "81i", "that_mode_mostly_changes": ["Si2–F6"], "free_energy_at_25_C_kJ_per_mol": {"ωB97M-V": 57.8, "PBE0-D3(BJ)": 61.2, "r²SCAN-D4": 57.5, "LC-ωPBE-D3(BJ)": 60.5, "ωB97M-V in C-PCM": 66.8}, "energy_without_thermal_terms_by_ωB97M-V_kJ_per_mol": -8.4, "centre": "Si2", "centre's_charge": 1.14, "centre's_neighbours": [{"atoms": "Si2–Ge5", "group": "GeH₃, which leaves", "length_ang": 2.389, "bond_order": 0.92, "charge": 0.19}, {"atoms": "Si2–O1", "group": "OH", "length_ang": 1.726, "bond_order": 0.63, "charge": -0.86, "hydrogen_bonds_accepted": 1, "angle_from_the_leaving_atom": 103}, {"atoms": "Si2–O3", "group": "OH", "length_ang": 1.686, "bond_order": 0.69, "charge": -0.87, "hydrogen_bonds_accepted": 1, "angle_from_the_leaving_atom": 115}, {"atoms": "Si2–Ge4", "group": "GeH₃", "length_ang": 2.386, "bond_order": 0.92, "charge": 0.19, "angle_from_the_leaving_atom": 120}, {"atoms": "Si2–F6", "group": "F", "length_ang": 2.261, "bond_order": 0.17, "charge": -0.65, "hydrogen_bonds_accepted": 1, "angle_from_the_leaving_atom": 81}]}, {"point": "intermediate 1", "what": "an adduct", "molecules": "Ge₂SiH₈O₂F⁻ + HF + H₃O⁺ + 2 H₂O", "free_energy_at_25_C_kJ_per_mol": {"ωB97M-V": 47.8, "PBE0-D3(BJ)": 51.0, "r²SCAN-D4": 45.5, "LC-ωPBE-D3(BJ)": 51.6, "ωB97M-V in C-PCM": 57.3}, "energy_without_thermal_terms_by_ωB97M-V_kJ_per_mol": -23.9, "centre": "Si2", "centre's_charge": 1.2, "centre's_neighbours": [{"atoms": "Si2–Ge5", "group": "GeH₃, which leaves", "length_ang": 2.403, "bond_order": 0.9, "charge": 0.14}, {"atoms": "Si2–O1", "group": "OH", "length_ang": 1.894, "bond_order": 0.43, "charge": -0.8, "hydrogen_bonds_accepted": 2, "angle_from_the_leaving_atom": 91}, {"atoms": "Si2–O3", "group": "OH", "length_ang": 1.703, "bond_order": 0.68, "charge": -0.87, "hydrogen_bonds_accepted": 1, "angle_from_the_leaving_atom": 119}, {"atoms": "Si2–Ge4", "group": "GeH₃", "length_ang": 2.404, "bond_order": 0.9, "charge": 0.14, "angle_from_the_leaving_atom": 123}, {"atoms": "Si2–F6", "group": "F", "length_ang": 1.754, "bond_order": 0.45, "charge": -0.66, "hydrogen_bonds_accepted": 0, "angle_from_the_leaving_atom": 91}]}, {"point": "saddle 2", "what": "Between the two ends of its descents, Si2–Ge5 breaks.", "unstable_mode_per_cm": "52i", "that_mode_mostly_changes": ["Si2–Ge5"], "free_energy_at_25_C_kJ_per_mol": {"ωB97M-V": 63.1, "PBE0-D3(BJ)": 67.6, "r²SCAN-D4": 58.6, "LC-ωPBE-D3(BJ)": 86.0, "ωB97M-V in C-PCM": 72.0}, "energy_without_thermal_terms_by_ωB97M-V_kJ_per_mol": -1.7, "centre": "Si2", "centre's_charge": 1.53, "centre's_neighbours": [{"atoms": "Si2–Ge5", "group": "GeH₃, which leaves", "length_ang": 3.265, "bond_order": 0.19, "charge": -0.36}, {"atoms": "Si2–O1", "group": "OH", "length_ang": 1.659, "bond_order": 0.72, "charge": -0.86, "hydrogen_bonds_accepted": 1, "angle_from_the_leaving_atom": 77}, {"atoms": "Si2–O3", "group": "OH", "length_ang": 1.668, "bond_order": 0.7, "charge": -0.85, "hydrogen_bonds_accepted": 1, "angle_from_the_leaving_atom": 82}, {"atoms": "Si2–Ge4", "group": "GeH₃", "length_ang": 2.375, "bond_order": 0.92, "charge": 0.19, "angle_from_the_leaving_atom": 81}, {"atoms": "Si2–F7", "group": "F", "length_ang": 1.646, "bond_order": 0.57, "charge": -0.59, "hydrogen_bonds_accepted": 1, "angle_from_the_leaving_atom": 173}]}, {"point": "intermediate 2", "what": "an intermediate with the bond broken and a new group on the centre", "molecules": "GeSiH₅O₂F + GeH₃⁻ + HF + H₃O⁺ + 2 H₂O", "free_energy_at_25_C_kJ_per_mol": {"ωB97M-V": 44.8, "PBE0-D3(BJ)": 45.1, "r²SCAN-D4": 35.1, "LC-ωPBE-D3(BJ)": 64.1, "ωB97M-V in C-PCM": 55.3}, "energy_without_thermal_terms_by_ωB97M-V_kJ_per_mol": -12.0, "centre": "Si2", "centre's_charge": 1.61, "centre's_neighbours": [{"atoms": "Si2–Ge5", "group": "GeH₃, which leaves", "length_ang": 4.22, "bond_order": 0, "charge": -0.33}, {"atoms": "Si2–O1", "group": "OH", "length_ang": 1.66, "bond_order": 0.7, "charge": -0.87, "hydrogen_bonds_accepted": 1, "angle_from_the_leaving_atom": 115}, {"atoms": "Si2–O3", "group": "OH", "length_ang": 1.626, "bond_order": 0.79, "charge": -0.89, "hydrogen_bonds_accepted": 1, "angle_from_the_leaving_atom": 43}, {"atoms": "Si2–Ge4", "group": "GeH₃", "length_ang": 2.379, "bond_order": 0.91, "charge": 0.16, "angle_from_the_leaving_atom": 74}, {"atoms": "Si2–F7", "group": "F", "length_ang": 1.623, "bond_order": 0.62, "charge": -0.58, "hydrogen_bonds_accepted": 0, "angle_from_the_leaving_atom": 134}]}, {"point": "saddle 3", "what": "Between the two ends of its descents, H12 moves from O3 to Ge5 and H20 moves from O8 to O3.", "unstable_mode_per_cm": "1071i", "that_mode_mostly_changes": ["O3–H12", "Ge5–H12"], "free_energy_at_25_C_kJ_per_mol": {"ωB97M-V": 51.3, "PBE0-D3(BJ)": 50.6, "r²SCAN-D4": 35.0, "LC-ωPBE-D3(BJ)": 68.4, "ωB97M-V in C-PCM": 60.4}, "energy_without_thermal_terms_by_ωB97M-V_kJ_per_mol": 0.5, "centre": "Si2", "centre's_charge": 1.58, "centre's_neighbours": [{"atoms": "Si2–Ge5", "group": "GeH₃, which leaves", "length_ang": 4.125, "bond_order": 0, "charge": -0.15}, {"atoms": "Si2–O1", "group": "OH", "length_ang": 1.631, "bond_order": 0.81, "charge": -0.91, "hydrogen_bonds_accepted": 0, "angle_from_the_leaving_atom": 152}, {"atoms": "Si2–O3", "group": "OH", "length_ang": 1.627, "bond_order": 0.8, "charge": -0.92, "hydrogen_bonds_accepted": 1, "angle_from_the_leaving_atom": 41}, {"atoms": "Si2–Ge4", "group": "GeH₃", "length_ang": 2.374, "bond_order": 0.92, "charge": 0.17, "angle_from_the_leaving_atom": 91}, {"atoms": "Si2–F7", "group": "F", "length_ang": 1.652, "bond_order": 0.56, "charge": -0.58, "hydrogen_bonds_accepted": 1, "angle_from_the_leaving_atom": 82}], "other_changing_bonds": [{"atoms": "O3–H12", "length_ang": 1.202, "bond_order": 0.42}, {"atoms": "O3–H20", "length_ang": 1.448, "bond_order": 0.23}, {"atoms": "Ge5–H12", "length_ang": 1.896, "bond_order": 0.49}, {"atoms": "O8–H20", "length_ang": 1.058, "bond_order": 0.59}]}, {"point": "the products' complex", "molecules": "GeSiH₅O₂F + GeH₄ + HF + 3 H₂O", "free_energy_at_25_C_kJ_per_mol": {"ωB97M-V": -96.5, "PBE0-D3(BJ)": -77.4, "r²SCAN-D4": -90.8, "LC-ωPBE-D3(BJ)": -85.3, "ωB97M-V in C-PCM": -94.1}, "energy_without_thermal_terms_by_ωB97M-V_kJ_per_mol": -151.8, "centre": "Si2", "centre's_charge": 1.6, "centre's_neighbours": [{"atoms": "Si2–Ge5", "group": "GeH₄, which leaves", "length_ang": 4.344, "bond_order": 0, "charge": 0.38}, {"atoms": "Si2–O1", "group": "OH", "length_ang": 1.64, "bond_order": 0.77, "charge": -0.9, "hydrogen_bonds_accepted": 1}, {"atoms": "Si2–O3", "group": "OH", "length_ang": 1.628, "bond_order": 0.79, "charge": -0.93, "hydrogen_bonds_accepted": 0}, {"atoms": "Si2–Ge4", "group": "GeH₃", "length_ang": 2.377, "bond_order": 0.92, "charge": 0.16}, {"atoms": "Si2–F7", "group": "F", "length_ang": 1.63, "bond_order": 0.6, "charge": -0.59, "hydrogen_bonds_accepted": 0}], "imaginary_modes_counted_as_real_per_cm": ["12i"]}], "barrier": {"at_25_C_kJ_per_mol": {"ωB97M-V": 63.1, "PBE0-D3(BJ)": 67.6, "r²SCAN-D4": 58.6, "LC-ωPBE-D3(BJ)": 86.0, "ωB97M-V in C-PCM": 72.0}, "range_over_the_methods_kJ_per_mol": 27.4, "that_range_as_percent_of_ωB97M-V's_barrier": 43, "by_ωB97M-V_it_runs": "from the separate reactants to saddle 2", "its_parts_by_ωB97M-V_kJ_per_mol": {"energy_in_a_vacuum": 24.5, "the_continuum": -26.2, "zero_point_energy": 8.5, "thermal_enthalpy": -1.9, "minus_T_times_entropy": 58.2}, "the_same_rise_by_the_structures'_B3LYP-D4_kJ_per_mol": 76.1}, "rates": [{"celsius": 25, "barrier_by_ωB97M-V_kJ_per_mol": 63.1, "log10_of_the_rate_per_second_with_1_mol_per_L_of_etchant_with_its_parts_together": {"ωB97M-V": 1.7, "PBE0-D3(BJ)": 0.9, "r²SCAN-D4": 2.5, "LC-ωPBE-D3(BJ)": -2.3, "ωB97M-V in C-PCM": 0.2}}, {"celsius": 80, "barrier_by_ωB97M-V_kJ_per_mol": 74.1, "log10_of_the_rate_per_second_with_1_mol_per_L_of_etchant_with_its_parts_together": {"ωB97M-V": 1.9, "PBE0-D3(BJ)": 1.2, "r²SCAN-D4": 2.6, "LC-ωPBE-D3(BJ)": -1.5, "ωB97M-V in C-PCM": 0.6}}], "other_minima": [{"point": "intermediate 3", "what": "an adduct", "molecules": "Ge₂SiH₉O₂F + HF + 3 H₂O", "free_energy_at_25_C_kJ_per_mol": {"ωB97M-V": 19.2, "PBE0-D3(BJ)": 26.0, "r²SCAN-D4": 21.5, "LC-ωPBE-D3(BJ)": 25.7, "ωB97M-V in C-PCM": 23.6}, "energy_without_thermal_terms_by_ωB97M-V_kJ_per_mol": -50.9, "centre": "Si2", "centre's_charge": 1.18, "centre's_neighbours": [{"atoms": "Si2–Ge5", "group": "GeH₃, which leaves", "length_ang": 2.397, "bond_order": 0.91, "charge": 0.17}, {"atoms": "Si2–O1", "group": "OH₂", "length_ang": 2.058, "bond_order": 0.32, "charge": -0.73, "hydrogen_bonds_accepted": 0, "angle_from_the_leaving_atom": 85}, {"atoms": "Si2–O3", "group": "OH", "length_ang": 1.693, "bond_order": 0.69, "charge": -0.86, "hydrogen_bonds_accepted": 1, "angle_from_the_leaving_atom": 118}, {"atoms": "Si2–Ge4", "group": "GeH₃", "length_ang": 2.402, "bond_order": 0.91, "charge": 0.16, "angle_from_the_leaving_atom": 122}, {"atoms": "Si2–F7", "group": "F", "length_ang": 1.715, "bond_order": 0.49, "charge": -0.65, "hydrogen_bonds_accepted": 0, "angle_from_the_leaving_atom": 95}]}], "net_reaction": {"about": "That bond's reaction with the neutral reagent, between separate molecules in the continuum with no explicit water, each at 1 mol/L but for water, which is pure. Against eight measured equilibria, ωB97M-V's net reactions are 28 kJ/mol (109%) too favourable for the four in which HF replaces a borate's OH, and 6 (47%) off on average for the rest. Against the NBS tables (Wagman et al., J. Phys. Chem. Ref. Data 11, Suppl. 2, 1982), ωB97M-V in SMD hydrates a lone HF 14 kJ/mol (43%) too weakly, and a water 4 kJ/mol (16%) too strongly, which by itself makes the side with HF too high.", "smiles": "F + O[Si](O)([GeH3])[GeH3] >> O[Si](O)(F)[GeH3] + [GeH4]", "free_energy_at_25_C_kJ_per_mol": {"ωB97M-V": -146.1, "PBE0-D3(BJ)": -128.3, "r²SCAN-D4": -145.7, "LC-ωPBE-D3(BJ)": -135.7, "CCSD(T)": -141.7, "ωB97M-V in C-PCM": -146.4}, "energy_without_thermal_terms_by_ωB97M-V_kJ_per_mol": -138.9}, "other_saddles_or_held_points": {"about": "These are the structures' own B3LYP-D4 energies, with no thermal terms, above the reactants' complex. None is on the paths above.", "list": [{"between": ["the products' complex", "an intermediate with the bond broken and a new group on the centre"], "is_a_saddle": true, "energy_kJ_per_mol": 45.4, "changing_bonds_ang": ["O–H 1.20", "Ge–H 1.90"]}, {"between": ["the reactants' complex", "intermediate 3"], "is_a_saddle": true, "energy_kJ_per_mol": 47.9, "changing_bonds_ang": ["O–H 1.38", "Si–F 2.27", "O–H 1.08"]}, {"between": ["an adduct", "an adduct"], "is_a_saddle": true, "energy_kJ_per_mol": 52.2, "changing_bonds_ang": ["O–H 1.21", "O–H 1.21"]}, {"between": ["intermediate 3", "intermediate 2"], "is_a_saddle": true, "energy_kJ_per_mol": 69.3, "changing_bonds_ang": ["Si–Ge 3.18", "O–H 1.50", "F–H 1.25", "O–H 1.03", "O–H 1.11"]}, {"between": ["an adduct", "a side reaction's product"], "is_a_saddle": true, "energy_kJ_per_mol": 79.5, "changing_bonds_ang": ["Si–O 1.98", "Si–F 2.16", "F–H 1.23", "O–H 1.56", "O–H 1.13", "O–H 1.02"]}, {"between": ["intermediate 3", "an adduct"], "is_a_saddle": true, "energy_kJ_per_mol": 79.9, "changing_bonds_ang": ["Si–F 2.16", "F–H 1.23", "O–H 1.57", "O–H 1.14", "O–H 1.02"]}, {"between": ["an intermediate with the bond broken and a new group on the centre", "an adduct"], "is_a_saddle": true, "energy_kJ_per_mol": 82.7, "changing_bonds_ang": ["O–H 1.49", "Si–Ge 3.19", "O–H 1.04"]}, {"between": ["an intermediate with the bond broken and a new group on the centre", "a side reaction's product"], "is_a_saddle": true, "energy_kJ_per_mol": 99.7, "changing_bonds_ang": ["O–H 1.48", "Si–O 1.93", "Si–Ge 3.17", "O–H 1.04"]}]}, "starts_in_the_search": 8850, "series": ["Si–GeH₃, with OH or GeH₃ on the centre, in which what changes is the number of GeH₃ groups on the centre", "Si(GeH₃)–GeH₃, with H or OH on the centre, in which what changes is the number of OH groups on the centre", "Si(GeH₃)–GeH₃, with OH or F on the centre, in which what changes is the number of F groups on the centre", "M(OH)₂ with two M′H₃ groups, one of which leaves, in which what changes is the elements M and M′", "Si(GeH₃)(OH)₂–GeH₃ with each etchant"], "structures_ang": {"the separate cluster": ["O -1.335 -1.035 1.150", "Si -0.541 0.064 0.185", "O -1.574 1.255 -0.349", "Ge 1.015 1.164 1.622", "Ge 0.428 -1.064 -1.697", "H -1.884 -1.717 0.731", "H -2.167 1.060 -1.092", "H 0.290 1.842 2.804", "H 2.030 0.153 2.190", "H 1.793 2.245 0.845", "H 1.190 -0.071 -2.600", "H 1.421 -2.152 -1.238", "H -0.665 -1.744 -2.552"], "the reactants' complex": ["O -1.134 0.689 0.381", "Si 0.024 1.219 -0.684", "O 0.596 -0.057 -1.605", "Ge -0.888 2.887 -2.144", "Ge 1.871 1.906 0.667", "F -2.971 -0.966 -0.485", "F -2.088 -3.011 0.063", "O -0.321 -0.600 2.647", "O 0.034 -2.776 1.334", "O 1.826 -2.193 -0.404", "H -1.884 0.133 0.041", "H 0.096 -0.339 -2.388", "H 0.195 3.434 -3.097", "H -1.453 4.066 -1.327", "H -2.031 2.298 -2.999", "H 2.435 0.700 1.449", "H 2.996 2.493 -0.209", "H 1.430 2.981 1.680", "H -2.563 -1.941 -0.232", "H 1.448 -1.412 -0.877", "H -0.637 -0.041 1.894", "H 0.526 -0.208 2.914", "H -0.842 -2.894 0.808", "H -0.080 -1.932 1.911", "H 2.641 -1.871 0.013", "H 0.775 -2.564 0.652"], "saddle 1": ["O 0.871 -1.388 -0.093", "Si -0.446 -0.532 -0.809", "O -1.633 -0.949 0.313", "Ge 0.397 1.692 -0.620", "Ge -0.653 -1.567 -2.952", "F -2.212 0.633 -1.605", "F -2.506 1.900 -3.557", "O 1.432 -0.903 2.373", "O 2.698 1.333 2.599", "O -1.034 -0.625 2.965", "H 0.889 -2.350 -0.220", "H -1.362 -0.711 2.034", "H -0.411 2.491 0.427", "H 1.884 1.740 -0.189", "H 0.300 2.448 -1.961", "H 0.313 -2.766 -3.113", "H -2.087 -2.086 -3.191", "H -0.326 -0.561 -4.077", "H 0.473 -0.749 2.722", "H -1.278 0.272 3.244", "H 1.301 -1.101 1.376", "H 1.951 -0.026 2.460", "H 2.648 1.787 1.740", "H -2.489 -0.555 0.077", "H 3.647 1.225 2.773", "H -2.366 1.348 -2.715"], "intermediate 1": ["O 0.142 -1.181 -0.202", "Si -0.926 -0.020 -1.249", "O -2.222 -0.393 -0.208", "Ge 0.524 1.807 -0.666", "Ge -0.585 -1.386 -3.197", "F -1.939 1.084 -2.160", "F 2.478 -1.592 -0.861", "O 0.419 -0.619 2.278", "O 2.264 1.147 2.688", "O -1.960 0.291 2.426", "H -0.242 -2.074 -0.151", "H -2.147 0.084 1.474", "H 0.652 2.831 -1.819", "H -0.056 2.587 0.541", "H 1.966 1.409 -0.270", "H 0.638 -0.895 -4.011", "H -0.308 -2.872 -2.859", "H -1.790 -1.358 -4.170", "H -0.497 -0.191 2.464", "H -2.016 1.257 2.495", "H 0.379 -0.848 1.271", "H 1.150 0.075 2.431", "H 2.524 1.518 1.828", "H -3.057 -0.004 -0.513", "H 3.076 0.756 3.050", "H 1.530 -1.412 -0.609"], "saddle 2": ["O -1.400 -0.109 0.624", "Si -0.056 0.862 0.580", "O 1.347 0.072 0.146", "Ge 0.094 2.645 2.140", "Ge 0.376 -0.881 3.306", "F -0.317 -2.723 -2.319", "F -0.354 1.577 -0.873", "O 1.572 -1.003 -2.224", "O 0.627 0.985 -3.486", "O -2.218 -1.573 -1.492", "H -1.503 -0.649 1.431", "H 1.739 -0.425 0.889", "H -0.896 2.400 3.290", "H 1.526 2.705 2.699", "H -0.241 4.002 1.475", "H 0.237 -0.421 4.822", "H -1.108 -1.488 3.189", "H 1.085 -2.277 3.605", "H -1.179 -2.202 -1.957", "H 1.550 -0.643 -1.278", "H 1.242 -0.214 -2.812", "H 0.865 -1.720 -2.277", "H 1.287 1.588 -3.867", "H 0.242 1.464 -2.728", "H -2.570 -0.966 -2.163", "H -1.947 -1.006 -0.721"], "intermediate 2": ["O -0.395 1.933 -1.174", "Si 0.718 1.845 0.055", "O 1.519 0.451 -0.185", "Ge -0.235 2.109 2.218", "Ge 1.023 -1.926 1.924", "F -0.160 -1.726 -3.033", "F 1.763 3.054 -0.229", "O 1.963 -0.842 -2.480", "O -2.313 -1.164 0.513", "O -1.789 -0.224 -1.772", "H -0.903 2.752 -1.305", "H 1.424 -0.307 0.515", "H -0.917 3.487 2.309", "H -1.285 1.009 2.446", "H 0.860 2.004 3.292", "H 0.805 -1.722 3.487", "H -0.398 -2.637 1.683", "H 1.829 -3.294 2.043", "H -1.173 -0.846 -2.276", "H 1.845 -0.310 -1.644", "H 2.269 -0.219 -3.160", "H 0.818 -1.322 -2.803", "H -2.431 -0.417 1.124", "H -1.564 -1.674 0.891", "H -1.993 -0.639 -0.835", "H -1.278 0.625 -1.604"], "saddle 3": ["O 0.666 2.516 -0.486", "Si 0.248 1.400 0.627", "O 0.885 -0.057 0.282", "Ge 0.690 2.188 2.823", "Ge -0.006 -2.490 1.976", "F -1.416 -1.789 -2.381", "F -1.390 1.214 0.514", "O 0.965 -0.804 -2.106", "O 1.066 1.621 -3.088", "O -2.513 -1.237 -0.329", "H 0.806 2.253 -1.427", "H 0.586 -0.999 0.965", "H -0.017 3.533 3.073", "H 0.182 1.156 3.847", "H 2.206 2.376 3.016", "H -1.509 -2.913 1.667", "H 0.660 -3.913 1.841", "H -0.119 -2.403 3.547", "H -1.899 -1.551 -1.482", "H 0.962 -0.529 -1.085", "H 1.015 0.072 -2.609", "H 0.065 -1.204 -2.289", "H 1.902 1.888 -3.505", "H 0.371 1.867 -3.720", "H -2.195 -1.845 0.370", "H -2.210 -0.351 -0.043"], "the products' complex": ["O -0.557 1.818 -0.696", "Si 0.673 1.724 0.384", "O 1.669 0.477 0.063", "Ge -0.225 1.752 2.584", "Ge 0.653 -2.358 1.867", "F -1.489 -2.023 -1.478", "F 1.589 3.062 0.215", "O 0.993 -1.055 -2.043", "O 0.026 1.250 -3.207", "O -2.469 -0.121 -0.354", "H -0.352 1.693 -1.675", "H -0.565 -1.508 1.483", "H -0.633 3.190 2.960", "H -1.471 0.851 2.653", "H 0.815 1.250 3.602", "H 1.381 -2.829 0.598", "H 1.611 -1.526 2.735", "H 0.185 -3.589 2.668", "H -1.908 -1.229 -0.986", "H 1.458 -0.140 -0.689", "H 0.153 -1.531 -1.858", "H 1.615 -1.722 -2.372", "H 0.474 0.399 -2.991", "H 0.713 1.811 -3.599", "H -2.501 -0.282 0.604", "H -1.839 0.635 -0.467"], "intermediate 3": ["O -0.869 0.029 0.173", "Si 0.763 -0.088 1.421", "O 1.611 -0.527 0.024", "Ge 0.419 2.250 1.853", "Ge -0.501 -1.773 2.567", "F 0.031 -1.560 -3.498", "F 2.149 -0.217 2.422", "O 1.138 0.292 -2.487", "O -0.798 2.060 -1.650", "O -1.423 -2.135 -1.259", "H -0.893 0.778 -0.476", "H 2.551 -0.705 0.187", "H 0.878 3.110 0.650", "H -1.067 2.590 2.102", "H 1.220 2.725 3.085", "H -0.980 -2.889 1.609", "H 0.313 -2.448 3.694", "H -1.766 -1.165 3.214", "H -0.909 -2.052 -2.093", "H 1.361 -0.012 -1.565", "H 0.472 1.004 -2.341", "H 0.525 -0.732 -3.072", "H -0.499 2.891 -1.246", "H -1.598 2.283 -2.152", "H -1.055 -2.910 -0.805", "H -1.072 -0.799 -0.359"]}, "run_times": ["search by a learned potential (OrbMol-v2) plus a model of solvation (26 atoms): 827 s on 32 vCPUs (AMD EPYC).", "convergence of saddles, with the descents to their ends, by B3LYP-D4 in C-PCM water, in PySCF, 15 runs (26 atoms): 67 to 1,591 s each on 8 vCPUs (AMD EPYC, Intel Xeon).", "relaxation of the lowest candidates by B3LYP-D4 in C-PCM water, in PySCF, 5 runs (26 atoms): 389 to 590 s each on 8 vCPUs (AMD EPYC, Intel Xeon).", "vibrations by B3LYP-D4 in C-PCM water, in PySCF, 9 runs (13 to 26 atoms): 135 to 1,009 s each on 16 vCPUs (AMD EPYC, Intel Xeon).", "search by a learned potential (OrbMol-v2) plus a model of solvation, 2 runs (13 atoms): 92 to 159 s each on 16 vCPUs (AMD EPYC, Intel Xeon).", "relaxation of the lowest candidates by B3LYP-D4 in C-PCM water, in PySCF, 5 runs (2 to 13 atoms): 12 to 197 s each on 4 vCPUs (AMD EPYC, Intel Xeon).", "vibrations by B3LYP-D4 in C-PCM water, in PySCF, 4 runs (2 to 13 atoms): 7 to 175 s each on 4 vCPUs (AMD EPYC, Intel Xeon).", "search by a learned potential (OrbMol-v2) plus a model of solvation, 3 runs (2 to 10 atoms): 11 to 236 s each on 4 vCPUs (AMD EPYC).", "def2-TZVPD single points in PySCF, in four functionals in SMD water, and in ωB97M-V also in C-PCM and a vacuum, 13 runs (2 to 26 atoms): 11 to 1,131 s each on 4 vCPUs (AMD EPYC)."]}